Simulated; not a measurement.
{"formula": "LaP", "space_group": "Fm-3m", "property": "an insulator's band gap by Slater's half-occupation idea, a semilocal stand-in for GW", "method": {"name": "the DFT-1/2 method, starting from the crystal as relaxed in r²SCAN+rVV10", "program": "VASP 6.6.1; Quantum ESPRESSO 7.5 for the free atoms' tabulated potentials", "run_in": "PBEsol-1/2", "in_general": "Ferreira, Marques and Teles's method (2008) adds to PBEsol the change in an atom's potential on losing half an electron, cut off to give the widest gap. It is self-consistent, without spin–orbit coupling. Against Tran and Blaha's measured gaps (2017), ours average 0.3 eV too wide for 32 semiconductors (at worst 1.0), and too narrow for five wide-gap oxides (0.5), seven wide-gap halides (1.0), and copper(I) oxide and halides (0.9). Quantum ESPRESSO's atomic code gives that change in the potential, and VASP the levels. Our own scripts trim the change, add it to the PAW data, choose the shells and radii, and find the band edges.", "caveats": ["Its base functional and its rule for d shells were kept here partly because the alternatives overshot measured gaps further, and this crystal may have been among those compared."]}, "caution": "Some of these results are doubtful; see the notes after them.", "values": {"band_gap_in_PBEsol-1/2_in_eV": 1.03, "excess_of_the_least_direct_gap_over_the_band_gap_in_PBEsol-1/2_in_eV": 0.17}, "structure": {"cell": {"a": 6.05}, "sites": [["La", "4a", 0, 0, 0], ["P", "4b", 0.5, 0.5, 0.5]], "relaxed_in": "r²SCAN+rVV10", "starting_structure": "a measured one from the Crystallography Open Database"}, "notes_on_the_results": {"notes": ["Band gap in PBEsol-1/2, by VASP, on the structure that r²SCAN+rVV10 gave: 1.03 eV, indirect, from Γ to X. The least direct gap is 1.20 eV, at X. The crystal's ground state gave it no gap, and this method can open one in a real semimetal too, since it overshoots most semiconductors' gaps and leaves out spin–orbit coupling. In our tests it gave two of four real semimetals about 0.6 eV.", "In plain PBEsol, the valence top's projection on the atoms' orbitals is 70% P p and 28% La f. Half an electron was taken from P 3p.", "The radius was scanned on a coarser k-mesh, where plain PBEsol gives no gap, and its bands overlap by at least 0.22 eV. With P 3p's potential cut off at 1.69, 1.98 and 2.31 Å, the gap is 0.80, 1.01 and 0.93 eV, so 2.05 Å was taken, at the peak of a curve through those.", "With the correction, the projection is 79% P p and 18% La f at the valence top, and 87% La d and 13% P d at the conduction bottom.", "Band gap in r²SCAN+rVV10 itself, by our DFT code in the ground state: none, or under 0.05 eV, as the valence and conduction bands touch or nearly do. The valence bands' top is at Γ, and the conduction bands' bottom at X."], "on_the_method": {"caveats": ["The crystal's ground state gave it no gap, and this method can open one in a real semimetal too, since it overshoots most semiconductors' gaps and leaves out spin–orbit coupling. In our tests it gave two of four real semimetals about 0.6 eV."]}}, "run_times": {"this_calculation": ["VASP, PBEsol-1/2 ground state and band-edge search, with the coarser runs that choose the correction (2 atoms, 432 k-points): 30 s on 16 vCPUs (Intel Xeon)."]}}